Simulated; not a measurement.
{"formula": "C11H12CoN2O4", "space_group": "P-1", "property": "band gap and magnetic moments under pressure", "method": {"name": "r²SCAN+rVV10, from cells of slightly less and more volume with the shape and atoms relaxed, at 0 K", "program": "dft", "known_error": "In our tests of r²SCAN on nine mostly stiff crystals without moments, the gap's dE/d ln V was on average 1.0 eV from the measured one and its dE/dP 7 meV per GPa, though a soft crystal's error per GPa can be many times that, and those tests say nothing of a magnet's slopes."}, "notes": ["Its molecules, chains or layers are only weakly bound to one another, so the modulus, and any slope per GPa, is rough.", "The remaining notes are on the crystal's structure and ground state.", "Without a U, the gap in r²SCAN+rVV10 of a compound with moments on an open d shell can be several times too narrow.", "r²SCAN+rVV10 can choose the wrong magnetic order, or give one to a crystal that really has none."], "caution": "Some of these results are doubtful; see the notes after them.", "structure": {"cell": {"a": 7.169, "b": 7.777, "c": 9.706, "alpha": 86.28, "beta": 83.49, "gamma": 85.52}, "sites": [["N", "2i", 0.2248, 0.0993, 0.4401], ["N", "2i", 0.2319, 0.8274, 0.5146], ["H", "2i", 0.0307, 0.2269, 0.8816], ["H", "2i", 0.0717, 0.6377, -0.0102], ["H", "2i", 0.1277, 0.9087, 0.3211], ["H", "2i", 0.1577, 0.9214, 0.909], ["H", "2i", 0.1964, 0.2081, 0.3798], ["H", "2i", 0.2231, 0.9691, 0.0709], ["H", "2i", 0.3306, 0.2053, 0.6116], ["H", "2i", 0.3431, 0.8598, 0.7059], ["H", "2i", 0.3546, 0.3616, 0.9475], ["H", "2i", 0.4171, 0.6871, 0.8896], ["H", "2i", 0.4311, 0.1752, 0.8614], ["H", "2i", 0.5083, 0.8886, 0.9003], ["Co", "2i", 0.2005, 0.5748, 0.5468], ["C", "2i", 0.079, 0.5131, 0.277], ["C", "2i", 0.1057, 0.7215, 0.0689], ["C", "2i", 0.1895, 0.9392, 0.4117], ["C", "2i", 0.2059, 0.615, 0.1765], ["C", "2i", 0.2226, 0.8652, -0.0003], ["C", "2i", 0.292, 0.0918, 0.5671], ["C", "2i", 0.2961, 0.922, 0.6124], ["C", "2i", 0.3911, 0.6177, 0.1869], ["C", "2i", 0.4233, 0.7919, 0.9586], ["C", "2i", 0.4763, 0.5181, 0.3025], ["C", "2i", 0.4813, 0.2799, 0.9151], ["O", "2i", 0.0009, 0.4063, 0.6173], ["O", "2i", 0.0403, 0.3648, 0.2556], ["O", "2i", 0.346, 0.4906, 0.7041], ["O", "2i", 0.3734, 0.445, 0.4011]], "relaxed_in": "r²SCAN+rVV10", "starting_structure": "a measured one from the Crystallography Open Database"}, "values": {"gap_slope_with_pressure_meV_per_GPa": -16.8, "gap_slope_with_log_volume_eV": 0.24, "least_direct_gap_slope_with_log_volume_eV": 0.17, "log_moment_slope_with_log_volume": 0.01, "hydrostatic_bulk_modulus_GPa": 14.4}, "ground_state": {"method": "r²SCAN+rVV10", "program": "dft", "energy_above_hull_meV_per_atom": 166, "band_gap_eV": 2.03, "magnetic_order": "antiferromagnetic"}, "notes_on_the_results": {"notes": ["With 2% less and more volume (steps of 0.02 in ln V), and the shape and atoms relaxed, in the same magnetic order, the pressure changes by +0.30 and −0.28 GPa, which is a bulk modulus of 14.4 GPa. Each 1% of volume changes a by 0.20%, b by 0.21% and c by 0.49%, and the angles too.", "The r²SCAN+rVV10 gap changes by −3 meV when squeezed and by +6 meV when stretched, so dE/d ln V is 0.24 eV and dE/dP is −16.8 meV per GPa. The two sides differ, so that slope is rough.", "The least direct gap changes by −2 meV when squeezed and by +5 meV when stretched, so its dE/d ln V is 0.17 eV and its dE/dP is −11.8 meV per GPa. The two sides differ, so that slope is rough.", "The integral of the spin density's size, which is 0.10 μB per atom, changes by −0.03% when squeezed and by +0.02% when stretched, so d ln m/d ln V is 0.01.", "A slope of under 1 eV in the volume is within the method's error, so even its sign is unsure.", "The remaining notes are on the crystal's structure and ground state.", "Its volume ends 6% smaller than in the measured structure from which it began. The calculation leaves out thermal and zero-point expansion."]}, "run_times": {"this_property": ["r²SCAN+rVV10 relaxation in a fixed cell, 11 runs (60 atoms, 80 k-points, spin-polarised): from 4.4 min (5 steps) to 9.3 min (10 steps) on 16 vCPUs (AMD EPYC), summing to 77 min.", "r²SCAN+rVV10 single point with band energies, 3 runs (60 atoms, 80 k-points, bands at 37 k-points, spin-polarised): 1.7 to 2.1 min each on 16 vCPUs (AMD EPYC), summing to 5.7 min.", "Together these used 22 vCPU-hours."]}}